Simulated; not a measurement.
{"formula": "CaPb(CO3)2", "space_group": "R-3", "property": "relaxed structure and formation energy", "method": {"name": "r²SCAN", "program": "dft", "known_error": "On oxides and halides in our tests, it missed measured formation enthalpies by 0.07 eV per atom and volumes by 1% on average. Its competing phases and elements may have used any of our builds. Put on one zero, their energies agreed within 0.13 meV per atom in nine of ten, but about one magnetic run in fifty ended in another state."}, "notes": ["A learned potential took the relaxation's first steps, and DFT finished it. No distortion of lower symmetry was looked for, except any that an order of spins or orbitals brings, so the crystal may be unstable against one.", "The values with spin–orbit coupling rest on a further run, with no atom moved. All the others leave it out. In our tests on four compounds of Pb, formation energies lay 0.12 eV per atom below measured enthalpies on average without the coupling, and 0.03 below with it.", "The hull is built from a list of measured and predicted phases of these elements, in the same method. Most of those were relaxed by a learned potential and then loosely by DFT, which in a few left the potential's cell as it was.", "Without spin–orbit coupling, which lowers free atoms of Tl, Pb, Bi and Po, the cohesive energy is too high.", "Our list of phases has no other structure of this formula, so none was compared.", "The gap in r²SCAN is typically 20 to 30% too narrow, by our tests.", "With spin–orbit coupling a gap in r²SCAN is usually too narrow, so it needn't be nearer the real one than the gap without."], "structure": {"cell": {"a": 5.15, "c": 17.542}, "sites": [["Ca", "3a", 0, 0, 0], ["Pb", "3b", 0, 0, 0.5], ["C", "6c", 0, 0, 0.2531], ["O", "18f", 0.0371, 0.2663, 0.7473]], "relaxed_in": "r²SCAN", "before_relaxation": {"source": "a calculated one, made by putting other elements into a structure from the Materials Project or the Crystallography Open Database and relaxing it with the learned potential PET-OMat", "space_group": "R-3", "cell": {"a": 5.201, "c": 17.847}, "sites": [["Ca", "3a", 0, 0, 0], ["Pb", "3b", 0, 0, 0.5], ["C", "6c", 0, 0, 0.2539], ["O", "18f", 0.0321, 0.2645, 0.7464]]}}, "values": {"formation_energy_eV_per_atom": -1.954, "energy_above_hull_meV_per_atom": 10, "cohesive_energy_eV_per_atom": 5.67, "band_gap_eV": 4.63, "gap_is_direct": false, "least_direct_gap_eV": 4.8, "density_g_per_cm3": 4.54, "volume_Å3_per_atom": 13.43, "magnetic_order": "none", "formation_energy_with_spin_orbit_eV_per_atom": -1.918, "band_gap_with_spin_orbit_eV": 4.05, "least_direct_gap_with_spin_orbit_eV": 4.22, "dimensions_of_bonding": 3, "is_polar": false, "nearest_neighbours_Å": {"C–O": 1.29, "Ca–O": 2.33, "Pb–O": 2.59}, "neighbours": {"Ca": "6 O at 2.33 Å [CaO₆ octahedron]", "Pb": "6 O at 2.59 Å [PbO₆ octahedron]", "C": "3 O at 1.29 Å", "O": "1 C at 1.29 Å, 1 Ca at 2.33 Å and 1 Pb at 2.59 Å"}, "lowest_mixture_of_other_formulas": [{"formula": "CaCO3", "space_group": "R-3c", "share_of_atoms": 0.5, "formation_energy_eV_per_atom": -2.433, "structure_is_from": "the Materials Project"}, {"formula": "PbCO3", "space_group": "Pnma", "share_of_atoms": 0.5, "formation_energy_eV_per_atom": -1.494, "structure_is_from": "the Materials Project"}], "energy_above_that_mixture_meV_per_atom": 10}, "notes_on_the_results": {"notes": ["Through its 6 O, Ca shares corners with 6 Pb and 6 C. Through its 6 O, Pb shares corners with 6 Ca and 6 C. Through its 3 O, C shares corners with 3 Ca and 3 Pb.", "The formation energy is relative to fcc Ca, fcc Pb, graphite and O₂ molecules.", "No moments survive from a start with parallel spins.", "The band gap is indirect, from a point near k = (0.11, 0.17, 0.54) to the zone-boundary point k = (0.5, 0, 0.5). The least direct gap lies at the zone-boundary point k = (0.5, 0, 0.5). Here k is in the reciprocal axes of the conventional cell."]}, "run_times": {"relaxation_and_ground_state": ["r²SCAN single point, 2 runs (10 atoms): 5 s (4×4×4 k-mesh) and 8 s (81 k-points, spin-polarised) on 4 vCPUs (Intel Xeon).", "r²SCAN relaxation, 2 runs (10 atoms): 7 s (81 k-points, 6 steps) and 13 s (320 k-points, 2 steps) on 4 vCPUs (Intel Xeon 6975P-C).", "r²SCAN single point with band energies, 3 runs (10 atoms, 81 k-points): from 7 s (bands at 30 k-points) to 12 s (bands at 92 k-points) on 4 vCPUs (Intel Xeon 6975P-C), summing to 28 s.", "r²SCAN+SOC single point with band energies, 2 runs (10 atoms, 4×4×4 k-mesh): 5 s (with a search for the band edges over many further k-points) and 16 s (bands at 10 k-points) on 4 vCPUs.", "Together these used 5.5 vCPU-minutes."]}}